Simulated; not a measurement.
{"formula": "RbLiTeS3", "space_group": "Cmcm", "property": "spin–orbit splittings at the band edges", "method": {"name": "r²SCAN with spin–orbit coupling", "program": "dft", "known_error": "In our tests on 11 semiconductors with no atom heavier than tellurium, r²SCAN's split-off energies were typically 5% under the measured ones (in Carrier and Wei, arXiv:cond-mat/0403409), while its gaps are usually too narrow, and its spin splittings have had only one test against measurement (Sakano et al., arXiv:1205.3005)."}, "notes": ["The bands, and so the gap, were made self-consistent with spin–orbit coupling, with no atom moved.", "The crystal has an inversion, which with time reversal keeps every level twofold, so no band's spins are split.", "Coordinates of k are in the reciprocal axes of the conventional cell."], "caution": "The crystal's structure or ground state is in some doubt; see the notes after the results.", "structure": {"cell": {"a": 3.93, "b": 14.301, "c": 10.282}, "sites": [["Rb", "4c", 0, 0.2614, 0.25], ["Li", "4c", 0, 0.5417, 0.25], ["Te", "4a", 0, 0, 0], ["S", "4c", 0, 0.9475, 0.25], ["S", "8f", 0, 0.3762, 0.5465]], "relaxed_in": "r²SCAN+rVV10", "starting_structure": "a calculated one from the Alexandria database"}, "values": {"r²SCAN_gap_without_the_coupling_eV": 0.13, "r²SCAN_gap_with_the_coupling_eV": 0.1, "valence_top_at": "near k = (0.24, 0, 0)", "conduction_bottom_at": "near k = (0.49, 0.12, 0)", "valence_spin_splitting_meV": 0, "valence_spin_splitting_coefficient_α_eV_Å": 0, "conduction_spin_splitting_meV": 0, "conduction_spin_splitting_coefficient_α_eV_Å": 0}, "ground_state": {"method": "r²SCAN+rVV10", "program": "dft", "energy_above_hull_meV_per_atom": 55, "magnetic_order": "none"}, "notes_on_the_results": {"notes": ["Without the coupling, neither edge is a threefold level that lies clear of the other bands, so no split-off energy is given.", "The remaining notes are on the crystal's structure and ground state.", "In r²SCAN+rVV10, a gap as narrow as this crystal's is often half the real one, or less."]}, "run_times": {"this_property": ["r²SCAN single point, 2 runs (12 atoms): 14 s (144 k-points) and 15 s (48 k-points) on 4 vCPUs (Intel Xeon).", "r²SCAN single point with band energies (12 atoms, 96 k-points, bands at 100 k-points): 14 s on 16 vCPUs (Intel Xeon).", "r²SCAN single point with band energies, 2 runs (12 atoms, 96 k-points): 24 s (bands at 7 k-points) and 34 s (bands at 27 k-points) on 4 vCPUs (Intel Xeon).", "r²SCAN+SOC single point with band energies (12 atoms, 81 k-points, with a search for the band edges over many further k-points): 12 s on 16 vCPUs (AMD EPYC).", "Together these used 13 vCPU-minutes."]}}